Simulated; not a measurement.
{"formula": "HfO2", "space_group": "P2_1/c", "property": "an insulator's band gap by Slater's half-occupation idea, a semilocal stand-in for GW", "method": {"name": "the DFT-1/2 method, starting from the crystal as relaxed in r²SCAN", "program": "VASP 6.6.1; Quantum ESPRESSO 7.5 for the free atoms' tabulated potentials", "run_in": "PBEsol-1/2", "in_general": "Ferreira, Marques and Teles's method (2008) adds to PBEsol the change in an atom's potential on losing half an electron, cut off to give the widest gap. It is self-consistent, without spin–orbit coupling. Against Tran and Blaha's measured gaps (2017), ours average 0.3 eV too wide for 32 semiconductors (at worst 1.0), and too narrow for five wide-gap oxides (0.5), seven wide-gap halides (1.0), and copper(I) oxide and halides (0.9). Quantum ESPRESSO's atomic code gives that change in the potential, and VASP the levels. Our own scripts trim the change, add it to the PAW data, choose the shells and radii, and find the band edges.", "caveats": ["Its base functional and its rule for d shells were kept here partly because the alternatives overshot measured gaps further, and this crystal may have been among those compared."]}, "values": {"band_gap_in_PBEsol-1/2_in_eV": 6.24, "excess_of_the_least_direct_gap_over_the_band_gap_in_PBEsol-1/2_in_eV": 0.06}, "structure": {"cell": {"a": 5.114, "b": 5.181, "c": 5.296, "beta": 99.49}, "sites": [["Hf", "4e", 0.2238, 0.0419, 0.2919], ["O", "4e", 0.0521, 0.7424, 0.5214], ["O", "4e", 0.4302, 0.1665, 0.6558]], "relaxed_in": "r²SCAN", "starting_structure": "a measured one from the Crystallography Open Database"}, "notes_on_the_results": {"notes": ["Band gap in PBEsol-1/2, by VASP, on the structure that r²SCAN gave: 6.24 eV, indirect, from Γ to the zone-boundary point k = (0.5, 0, 0). The least direct gap is 6.29 eV, at the zone-boundary point k = (0.5, 0, 0). Here k is in the reciprocal axes of the conventional cell.", "In plain PBEsol, the valence top's projection on the atoms' orbitals is 97% O p. Half an electron was taken from O 2p.", "The radius was scanned on a coarser k-mesh, where plain PBEsol gives a gap of 3.96 eV. With O 2p's potential cut off at 1.24, 1.45 and 1.70 Å, the gap is 5.99, 6.24 and 5.94 eV, so 1.44 Å was taken, at the peak of a curve through those.", "With the correction, the projection is 98% O p at the valence top, and 74% Hf d and 15% Hf s at the conduction bottom.", "Band gap in r²SCAN itself, by our DFT code in the ground state: 4.59 eV, indirect, from Γ to the zone-boundary point k = (0.5, 0, 0)."]}, "run_times": {"this_calculation": ["VASP, PBEsol-1/2 ground state and band-edge search, with the coarser runs that choose the correction (12 atoms, 72 k-points): 3.1 min on 16 vCPUs (Intel Xeon)."]}}